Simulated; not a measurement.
{"formula": "K2HgZnBr6", "space_group": "R3", "property": "spin–orbit splittings at the band edges", "method": {"name": "r²SCAN with spin–orbit coupling", "program": "dft", "known_error": "In our tests on 11 semiconductors with no atom heavier than tellurium, r²SCAN's split-off energies were typically 5% under the measured ones (in Carrier and Wei, arXiv:cond-mat/0403409), while its gaps are usually too narrow, and its spin splittings have had only one test against measurement (Sakano et al., arXiv:1205.3005)."}, "notes": ["The bands, and so the gap, were made self-consistent with spin–orbit coupling, with no atom moved.", "Coordinates of k are in the reciprocal axes of the conventional cell.", "The remaining notes are on the crystal's structure and ground state.", "The gap of a halide in r²SCAN+rVV10 is typically 25 to 35% too narrow, by our tests.", "With spin–orbit coupling a gap in r²SCAN+rVV10 is usually too narrow, so it needn't be nearer the real one than the gap without."], "caution": "The crystal's structure or ground state is in some doubt; see the notes after the results.", "values": {"r²SCAN_gap_without_the_coupling_eV": 2.55, "r²SCAN_gap_with_the_coupling_eV": 2.43, "valence_top_at": "near k = (0.06, −0.02, 0.02)", "conduction_bottom_at": "Γ", "valence_spin_splitting_meV": 17, "valence_spin_splitting_coefficient_α_eV_Å": 0.24, "conduction_spin_splitting_meV": 0, "conduction_spin_splitting_coefficient_α_eV_Å": 0.08}, "structure": {"cell": {"a": 7.672, "c": 19.126}, "sites": [["K", "3a", 0, 0, 0], ["K", "3a", 0, 0, 0.492], ["Hg", "3a", 0, 0, 0.2224], ["Zn", "3a", 0, 0, 0.7228], ["Br", "9b", 0.0578, 0.7571, 0.8662], ["Br", "9b", 0.0838, 0.3327, 0.3648]], "relaxed_in": "r²SCAN+rVV10", "starting_structure": "a calculated one from the Alexandria database"}, "ground_state": {"method": "r²SCAN+rVV10", "program": "dft", "energy_above_hull_meV_per_atom": 78, "magnetic_order": "none"}, "notes_on_the_results": {"notes": ["Without the coupling, neither edge is a threefold level that lies clear of the other bands, so no split-off energy is given.", "Spins at the valence edge: the band's two branches lie 17 meV apart. The edge lies 0.053 Å⁻¹ from Γ, where time reversal makes them meet, and 5.8 meV higher than the band there. Near Γ they part by 2αk, with a linear coefficient α of 0.24 eV Å across [0 0 1] and 0.06 along it. The spins circle round the point at right angles to k, in Rashba's pattern. Their component along any one axis makes up at most 50% of their squared length, with each direction of k weighted by its splitting squared. Rashba's pattern makes up 100% of the spins' squared length, with the same weights.", "Spins at the conduction edge: the band's two branches lie within 1 meV of each other. Near Γ they part by 2αk, with a linear coefficient α of 0.08 eV Å across [0 0 1] and next to nothing along it. The spins circle round the point at right angles to k, in Rashba's pattern. Their component along any one axis makes up at most 48% of their squared length, with each direction of k weighted by its splitting squared. Rashba's pattern makes up 95% of the spins' squared length, with the same weights.", "The remaining notes are on the crystal's structure and ground state.", "The crystal's relaxation moved far from the starting structure."]}, "run_times": {"this_property": ["r²SCAN single point, 2 runs (10 atoms): 8 s (3×3×3 k-mesh) and 25 s (5×5×5 k-mesh) on 4 vCPUs (Intel Xeon).", "r²SCAN single point with band energies, 2 runs (10 atoms, 3×3×3 k-mesh): 10 s (bands at 3 k-points) and 32 s (bands at 50 k-points) on 4 vCPUs (Intel Xeon).", "r²SCAN+SOC single point with band energies (10 atoms, 3×3×3 k-mesh, with a search for the band edges over many further k-points): 53 s on 16 vCPUs (Intel Xeon).", "Together these used 19 vCPU-minutes."]}}